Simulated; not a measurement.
{"formula": "HfTi2Ni3PdAs4", "space_group": "Pm", "property": "plasma frequency and Fermi velocity", "method": {"name": "r²SCAN", "program": "The DFT code and BoltzTraP2 26.3.1", "known_error": "In our tests on 28 metals, its plasma frequencies missed the measured ones by 13% in the median and were mostly too high, most of all in the magnets Fe and FeSn, at 1.7 and 2.6 times the measured."}, "notes": ["BoltzTraP2 interpolated the bands from 893 irreducible k-points. The sums over the Fermi surface are at 300 K, without spin–orbit coupling. The plasma frequency is Drude's, unscreened. All electrons are taken to have one mean free path λ, which isn't calculated. Correlations that make electrons heavier are left out."], "caution": "Some of these results are doubtful; see the notes after them.", "structure": {"cell": {"a": 6.291, "b": 3.716, "c": 7.29, "beta": 91.3}, "sites": [["Hf", "1a", 0, 0, 0], ["Ti", "1a", 0.4968, 0, 0.8665], ["Ti", "1b", 0.0711, 0.5, 0.3671], ["Ni", "1a", 0.3904, 0, 0.246], ["Ni", "1b", 0.1794, 0.5, 0.7449], ["Ni", "1b", 0.677, 0.5, 0.1258], ["Pd", "1a", 0.9098, 0, 0.6186], ["As", "1a", 0.3107, 0, 0.5581], ["As", "1a", 0.7671, 0, 0.3052], ["As", "1b", 0.3014, 0.5, 0.0623], ["As", "1b", 0.7648, 0.5, 0.8078]], "relaxed_in": "r²SCAN", "starting_structure": "a calculated one from the Open Quantum Materials Database"}, "values": {"plasma_frequency_eV": 0.98, "rms_fermi_velocity_1e5_m_per_s": 2.09, "resistivity_times_mean_free_path_1e-16_ohm_m2": 113, "lowest_plasma_frequency_eV": 0.8, "highest_plasma_frequency_eV": 1.09, "resistivity_times_mean_free_path_along_best_axis_1e-16_ohm_m2": 84.8, "resistivity_times_mean_free_path_along_worst_axis_1e-16_ohm_m2": 181}, "ground_state": {"method": "r²SCAN", "program": "dft", "energy_above_hull_meV_per_atom": 37, "magnetic_order": "none"}, "notes_on_the_results": {"notes": ["The plasma frequency is 1.09 eV along b, 1.03 at 10° from [101] and 0.80 at 2° from [10−1], with a root mean square of 0.98. On their own k-mesh, these sums have 0.13 states per eV and atom at the Fermi level.", "The resistivity times λ is 84.8 × 10⁻¹⁶ Ω m² along b, 107 at 11° from [101] and 181 at 3° from [10−1], with a harmonic mean of 113.", "In this method it has few carriers, whose number rests on a slight overlap of the bands, so these figures are only rough."]}, "run_times": {"this_property": ["r²SCAN single point with band energies, 5 runs (11 atoms, 256 k-points): from 16 s (bands at 124 k-points) to 82 s (bands at 893 k-points) on 16 vCPUs, summing to 4.2 min.", "BoltzTraP2, band interpolation and Boltzmann transport, 3 runs (11 atoms, 5 bands): from 2 s (124 irreducible k-points) to 6 s (893 irreducible k-points) on 4 vCPUs (AMD EPYC), summing to 11 s.", "Together these used 68 vCPU-minutes."]}}